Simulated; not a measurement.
{"formula": "Zn7In6", "space_group": "R-3m", "property": "Bader charges", "method": {"name": "r²SCAN, with Bader's analysis of the density", "program": "our DFT code", "known_error": "In our tests on over 100 crystals, our DFT code's and VASP's mean charges of an element differed by 0.01 e in the median, and by about 0.3 e at most, in perchlorates, where our DFT code's match a calculation with all the electrons."}, "notes": ["Sites are numbered by element in the order of the structure's list, and are given only where an element's atoms differ by 0.05 e or more.", "A Bader charge is not an oxidation state: in a salt it's usually smaller, and in an alloy it also counts how the atoms share the space.", "Our own script averages the atoms' charges, and gives any maximum of the density on a bond between two like atoms of a non-metal or metalloid to those atoms.", "Electrons between the atoms, as in an electride, count as an atom's unless the density has a maximum there."], "caution": "The crystal's structure or ground state is in some doubt; see the notes after the results.", "structure": {"cell": {"a": 4.981, "c": 37.494}, "sites": [["Zn", "3a", 0, 0, 0], ["Zn", "18h", 0.1669, 0.8331, 0.9314], ["In", "6c", 0, 0, 0.1479], ["In", "6c", 0, 0, 0.3544], ["In", "6c", 0, 0, 0.4474]], "relaxed_in": "r²SCAN", "starting_structure": "a calculated one from the Alexandria database"}, "values": {"mean_charges_e": {"Zn": -0.07, "In": 0.08}, "charges_of_unlike_sites_e": {"In1": 0.07, "In2": 0.11, "In3": 0.06}, "mean_basin_volumes_Å3": {"Zn": 16.5, "In": 25.5}}, "ground_state": {"method": "r²SCAN", "program": "our DFT code", "energy_above_hull_meV_per_atom": 60, "magnetic_order": "none"}, "notes_on_the_results": {"notes": ["The remaining notes are on the crystal's structure and ground state.", "The crystal's relaxation moved far from the starting structure."]}, "run_times": {"this_property": ["Our DFT code, r²SCAN single point with Bader charges (13 atoms, 432 k-points): 21 s on 16 vCPUs (Intel Xeon)."]}}